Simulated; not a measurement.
{"title": "Diffusion of Mo through ScAl, by Al vacancies", "series": ["Guests in ScAl, on the Al site", "Mo in intermetallic compounds, on a host atom's site"], "method": "Plane-wave PAW DFT in our DFT code, in a neutral periodic cell of the ideal crystal, of fixed size, at 0 K, with no zero-point energy or spin–orbit coupling. The learned potential PET-OMat-S 1.0 proposed starting structures, and gives none of the values. r²SCAN relaxed them with quicker settings: a 2×2×2 k-mesh, a smearing of 0.2 eV, coarser grids, larger cores for a host's late metals, and plane waves that fade out around 390 eV. r²SCAN's energies are single points at those structures, on a 5×5×5 mesh (interpolated from a coarser one) with that cutoff at 450 eV and a search for lower electronic and magnetic states, and are extrapolated from a smearing of 0.1 eV to none. PBEsol, RPBE and optB86b-vdW gave single points on the coarse mesh, with spin only where r²SCAN has moments and with those structures stretched to each one's own lattice, and take r²SCAN's correction for the mesh. As a second code, VASP repeated r²SCAN's single points on the coarse mesh, at 600 eV and with its own PAW datasets, and takes the same correction. It's left out where its run seems to have lost the guest's moment, or didn't converge.", "search": "The potential found 14 forms and tried 72 paths between them. r²SCAN then made 14 relaxations, screened the saddles that could matter by single points, and made 6 climbing-image elastic bands, from bent starts. No saddle's vibrations were calculated. The search allows one vacancy, within 6.1 Å of the guest, and at most one host atom on a wrong site, so it leaves out clusters of vacancies. This is diffusion through the perfect lattice, while in a real film grain boundaries are often much faster.", "definitions": "The migration barrier is the highest saddle of the lowest path found on which the guest can travel without end, over the defect's lowest form. The pair has to travel as a whole, so the vacancy must also get round the guest, or leave it and come back. A binding energy is positive where the two attract. The activation energies are the highest saddle over the lone guest on its site, with and without the cost of making the vacancy, and hold at low temperature while few guests are paired. But where a vacancy costs less than the binding energy, most guests on these sites are paired in equilibrium, so the one with equilibrium vacancies counts from the pair, and equals the migration barrier. Clusters aren't allowed for. A guest that prefers another sort of site has to pay that difference too. A removed host atom goes to a reservoir at either of two limits. Each is where the host meets that pure element (hexagonal close-packed Sc; face-centred cubic Al) or, if that comes first, where the other element's vacancies cost nothing. Each method has its own limits, which are named as in r²SCAN. These are outer bounds, which ignore antisites, the host's other compounds and any that the guest would form. A relaxation volume is by how much the defect would swell a free crystal, and directions are on the conventional cell's three axes.", "known_errors": "Against measurements, the main method's activation energies with equilibrium vacancies, taken at a pure element's chemical potential or midway between the two and not at these records' narrower limits, were 51% off on average (2.25 eV, and at worst 101% too high, for Mo in MoSi₂) for 10 cases in TiC, ZrC, NbC, NiAl, MoSi₂, TiSi₂, CoSi₂ and TiN, and 9 were too high. That misses our mark for the values. The other functionals erred alike. The cell's size and the search's limits explain a part. The rest, which wasn't tested, is probably that real samples are off stoichiometry, and diffuse by clusters of defects or along boundaries. So diffusion in a real film may be many decades faster. The barrier wasn't checked apart from the other terms. In tests, a final mesh 1.6 times as dense moved 9 barriers by 0.01 eV on average (0.4% of their size, and 0.03 eV at most), and 21 vacancies' formation energies by 0.03 eV on average (1.4% of their size, and 0.13 eV at most). Cells of twice the size moved 14 barriers by 0.09 eV on average (3.0% of their size, and 0.39 eV at most), and 12 vacancies' formation energies by 0.07 eV on average (2.3% of their size, and 0.29 eV at most). VASP in our DFT code's place moved 7 barriers by 0.01 eV on average (0.3% of their size, and 0.02 eV at most), and 4 vacancies' formation energies by 0.01 eV on average (0.3% of their size, and 0.02 eV at most). The search can miss a lower path or form. Of 53 routes that a test searched again, twice as hard and with other potentials, 4 ended with a saddle or a resting form over 0.1 eV lower, and 2 with one that much higher, by up to 23% of the barrier. Binding energies are less sure in proportion. The denser mesh moved 7 of them by 0.03 eV on average (9% of their size, and 0.06 eV at most), and the larger cells moved 10 by 0.04 eV (10%, and 0.14 eV at most).", "doubts": ["Some of these results are doubtful; see the notes after them."], "host": {"name": "ScAl", "structure": "CsCl type", "space_group": "Pm-3m (221)", "r²SCAN lattice constants, Å": [3.371, 3.371, 3.371], "r²SCAN bulk modulus, GPa": 81, "supercell": "108 sites, at least 14.3 Å from their images", "formation energy, eV per atom": {"r²SCAN": -0.49, "PBEsol": -0.47, "RPBE": -0.43, "optB86b-vdW": -0.48, "r²SCAN in VASP": -0.49}, "r²SCAN mean Bader charges, e": {"Sc": 1.28, "Al": -1.28}, "r²SCAN chemical potentials, in eV from the pure elements'": {"Sc-rich": {"Sc": 0.0, "Al": -0.98}, "Al-rich": {"Sc": -0.98, "Al": 0.0}}}, "values": {"migration barrier, eV": {"r²SCAN": 2.91, "PBEsol": 2.76, "RPBE": 2.6, "optB86b-vdW": 2.76, "r²SCAN in VASP": 2.91}, "vacancy's formation energy, eV": {"against pure Al": {"r²SCAN": 1.44, "PBEsol": 1.51, "RPBE": 1.24, "optB86b-vdW": 1.44, "r²SCAN in VASP": 1.44}, "Sc-rich": {"r²SCAN": 0.45, "PBEsol": 0.58, "RPBE": 0.38, "optB86b-vdW": 0.49, "r²SCAN in VASP": 0.46}, "Al-rich": {"r²SCAN": 1.44, "PBEsol": 1.51, "RPBE": 1.24, "optB86b-vdW": 1.44, "r²SCAN in VASP": 1.44}}, "activation energy with equilibrium vacancies, eV": {"Sc-rich": {"r²SCAN": 3.52, "PBEsol": 3.5, "RPBE": 3.1, "optB86b-vdW": 3.4, "r²SCAN in VASP": 3.53}, "Al-rich": {"r²SCAN": 4.51, "PBEsol": 4.43, "RPBE": 3.97, "optB86b-vdW": 4.35, "r²SCAN in VASP": 4.51}}, "binding energy of the lowest pair, eV": {"r²SCAN": -0.16, "PBEsol": -0.16, "RPBE": -0.13, "optB86b-vdW": -0.15, "r²SCAN in VASP": -0.16}, "activation energy at a fixed concentration of vacancies, eV": {"r²SCAN": 3.07, "PBEsol": 2.92, "RPBE": 2.73, "optB86b-vdW": 2.91, "r²SCAN in VASP": 3.07}, "r²SCAN binding energy of a pair 5.84 Å apart, eV": -0.16, "the path's highest hop that moves the guest": {"in which": "the guest moves 2.66 Å", "its top over the lowest pair, eV": {"r²SCAN": 2.81, "PBEsol": 2.58, "RPBE": 2.45, "optB86b-vdW": 2.51, "r²SCAN in VASP": 2.81}}, "directions": "That barrier is for travel in all three dimensions.", "agreement": "r²SCAN, PBEsol, RPBE and optB86b-vdW put the migration barrier from 2.60 to 2.91 eV, a spread of 11% of r²SCAN's value."}, "rates": {"about": "Each is log₁₀ of a rate in s⁻¹, as ν exp(−E/kT) with that functional's energy. ν is 2.3 THz, the frequency in a sine-shaped well of the limiting hop's r²SCAN height, length and mass. That leaves out the entropy and the number of equivalent hops, which can add two or more decades, and an error of 0.1 eV is 0.75 decades at 400 °C.", "one pair's passages over the highest saddle": {"100 °C": {"r²SCAN": -26.9, "PBEsol": -24.9, "RPBE": -22.7, "optB86b-vdW": -24.9}, "400 °C": {"r²SCAN": -9.4, "PBEsol": -8.3, "RPBE": -7.1, "optB86b-vdW": -8.3}, "800 °C": {"r²SCAN": -1.3, "PBEsol": -0.6, "RPBE": 0.2, "optB86b-vdW": -0.6}}}, "the lowest form, in r²SCAN": {"form": "The guest is on a site of Al, 0.01 Å from its centre. Empty site: Al (5.9 Å from the guest).", "guest's nearest atoms' distances, Å": {"Sc": [2.88, 2.88, 2.88, 2.88, 2.88, 2.88, 2.9, 3.0], "Al": [3.27, 3.28, 3.28, 3.3, 3.3, 3.31]}, "guest's Bader charge, e": -1.64, "guest's Bader volume, Å³": 27.8, "guest's moment, μB": 0.0, "relaxation volume, Å³": -3.1, "atoms around the guest (x y z from it, Å)": "Sc 1.67 -1.67 -1.65; Sc -1.66 -1.68 -1.66; Sc -1.65 -1.67 1.67; Sc 1.68 1.66 -1.66; Sc -1.66 1.66 1.68; Sc 1.67 1.65 1.67; Sc -1.67 1.67 -1.67; Sc 1.73 -1.73 1.73; Al 0.01 3.27 0.01; Al -3.28 -0.01 0.01; Al 0.01 -0.01 -3.28; Al 0.02 -3.30 0.02; Al 3.30 -0.02 0.02; Al 0.02 -0.02 3.31"}, "the highest saddle, in r²SCAN": {"on a hop in which": "an atom of Sc moves 3.43 Å", "that atom's nearest atoms' distances, Å": {"Mo": [2.68], "Sc": [2.94, 2.94, 3.11, 3.16], "Al": [2.98, 2.99, 3.37, 3.37]}, "guest's nearest atoms' distances, Å": {"Al": [2.54, 2.56, 2.81, 2.81, 2.85, 2.85], "Sc": [2.68, 2.84, 2.85, 3.16, 3.26]}, "guest's Bader charge, e": -2.11, "guest's Bader volume, Å³": 28.2, "guest's moment, μB": 0.22, "relaxation volume, Å³": 6.0, "atoms around the guest (x y z from it, Å)": "Al -1.22 -1.86 1.23; Al -1.24 1.87 1.24; Sc 1.87 0.49 -1.87; Al -0.94 -1.33 -2.29; Al 2.29 -1.33 0.94; Sc -2.79 0.02 -0.53; Sc 0.54 0.02 2.79; Al -0.94 1.40 -2.30; Al 2.30 1.40 0.94; Sc 0.72 -2.99 -0.72; Sc 0.65 3.13 -0.65"}, "path": {"about": "Energies here are r²SCAN's with the quicker settings, over form A, which is the lowest with the final ones. These hops can be repeated without end, and each round advances the guest by 1.95 Å along [1 1 -1] on average.", "forms": {"A": {"energy, eV": 0.0, "form": "The guest is on a site of Al, 0.01 Å from its centre. Empty site: Al (5.9 Å from the guest)."}, "B": {"energy, eV": 0.02, "form": "The guest is on a site of Al, 0.01 Å from its centre. Empty site: Al (4.8 Å from the guest)."}, "C": {"energy, eV": 0.18, "form": "The guest is on a site of Al, 0.12 Å from its centre. Empty site: Al (3.5 Å from the guest)."}, "D": {"energy, eV": 0.82, "form": "The guest is on a site of Al, 0.03 Å from its centre. Empty or shared sites: Sc (2.9 Å from the guest), Al (3.4 Å from the guest), Al (3.4 Å from the guest), Al (3.4 Å from the guest). An atom of Al (2.9 Å from the guest) lies off the sites, 2.79 Å from an atom of Sc. An atom of Al (2.9 Å from the guest) lies off the sites, 2.78 Å from an atom of Sc. An atom of Sc (2.9 Å from the guest) lies off the sites, 2.86 Å from an atom of Sc."}, "E": {"energy, eV": 2.27, "form": "The guest is on a site of Sc, 0.3 Å from its centre. Empty or shared site: Al (2.6 Å from the guest). An atom of Sc (2.8 Å from the guest) stands on a site of Al."}}, "hops": [{"from": "A", "to": "B", "in which": "an atom of Al moves 3.38 Å", "top, eV": 2.67}, {"from": "B", "to": "C", "in which": "an atom of Al moves 3.4 Å", "top, eV": 2.86}, {"from": "C", "to": "D", "in which": "an atom of Sc moves 2.04 Å", "top, eV": 0.95}, {"from": "D", "to": "E", "in which": "the guest moves 2.66 Å", "top, eV": 2.72}, {"from": "E", "to": "E", "in which": "an atom of Sc moves 3.43 Å", "top, eV": 2.82}, {"from": "E", "to": "D", "in which": "the guest moves 2.66 Å", "top, eV": 2.72}, {"from": "D", "to": "C", "in which": "an atom of Sc moves 2.04 Å", "top, eV": 0.95}, {"from": "C", "to": "B", "in which": "an atom of Al moves 3.4 Å", "top, eV": 2.86}, {"from": "B", "to": "A", "in which": "an atom of Al moves 3.38 Å", "top, eV": 2.67}]}, "notes_on_the_results": {"doubts": ["With the highest saddle the whole cell distorts (its far half by 0.13 Å), so that energy may depend much on the cell's size.", "A host atom's hop limits the path, and atoms can take wrong sites well under its top. Cycles with two host atoms on wrong sites weren't tried, so the barrier is an upper bound."]}, "run_times": ["r²SCAN relaxation of the perfect supercell, in our DFT code (108 atoms): 83 s on 16 vCPUs (AMD EPYC).", "r²SCAN single points at the full cutoff, on the fine mesh with a search for lower electronic states, and on the coarse mesh, in our DFT code, 8 runs (107 to 108 atoms): 25 to 45 s each on one H100.", "single points in PBEsol, RPBE, optB86b-vdW, in our DFT code, 4 runs (107 to 108 atoms): 9 to 63 s each on one H100.", "relaxations of a reference crystal or molecule in each functional, in our DFT code, 8 runs (1 to 2 atoms): 5 to 20 s each on 8 vCPUs (AMD EPYC).", "a search for forms and paths with the learned potential PET-OMat-S 1.0, which only proposes structures (107 atoms): 554 s on 8 vCPUs (Intel Xeon).", "a stretch of the search for the lowest path, which is many r²SCAN relaxations and elastic bands, in our DFT code (107 atoms): 402 s on one H100.", "a search for single sites' forms with the learned potential PET-OMat-S 1.0, which only proposes structures, 2 runs (107 to 108 atoms): 51 to 127 s each on 4 vCPUs (AMD EPYC, Intel Xeon).", "r²SCAN relaxations of one site, in our DFT code, 2 runs (107 to 108 atoms): 117 to 174 s each on 8 vCPUs (AMD EPYC, AMD EPYC 9755)."]}